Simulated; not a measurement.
{"formula": "LiLa2Fe2Po2O12", "space_group": "P3", "property": "effective masses", "method": {"name": "r²SCAN+U without spin–orbit coupling or phonons, as the bare bands' conductivity masses, averaged over each edge's carriers at 300 K", "program": "The DFT code and BoltzTraP2 26.3.1"}, "notes": ["A carrier's mass is the harmonic mean over directions.", "The distance to the next band is the least at one k-point, among the states within 0.1 eV of the edge.", "A density-of-states mass is that of one band with both spins which would hold as many carriers.", "The moments are held in their order, which a real crystal may have lost at 300 K. Another order, even of nearly the same energy, can halve or double a heavy mass.", "Values are capped at 50 mₑ. A heavier mass is only rough, and the interpolation's noise can make it far too light.", "These masses can depend strongly on the U, and with the same U two codes differed by a quarter in one of our tests. Real carriers in such a crystal may hop as small polarons, which are left out.", "Coordinates of k are in the reciprocal axes of the conventional cell.", "The remaining notes are on the crystal's structure and ground state.", "Nearly all the compounds of Po from which the hull is built are copies of like elements' compounds, so a missing competing phase is likelier than usual.", "Without spin–orbit coupling, the gap in r²SCAN+U of a compound of Pb, Bi or Po can be far wider than the real one, as it is in PbTe and Bi₂Te₃.", "r²SCAN+U can choose the wrong magnetic order, or give one to a crystal that really has none."], "caution": "Some of these results are doubtful; see the notes after them.", "values": {"electron_mass_mₑ": 1.7, "electron_masses_by_direction_mₑ": {"in the ab plane": 1.1, "along c": "over 50"}, "electron_density_of_states_mass_mₑ": 1.4, "effective_density_of_conduction_states_at_300_K_per_cm3": 4.4e+19, "conduction_bottom_at": "Γ", "distance_to_the_next_conduction_band_of_its_spin_eV": 1.26, "distance_to_the_conduction_bottom_of_the_other_spin_eV": 0.17, "hole_mass_mₑ": 40, "hole_masses_by_direction_mₑ": {"in the ab plane": 33, "along c": "over 50"}, "hole_density_of_states_mass_mₑ": 18, "effective_density_of_valence_states_at_300_K_per_cm3": 2e+21, "valence_top_at": "near k = (0.38, −0.15, 0.43)", "distance_to_the_next_valence_band_of_its_spin_eV": 1.5, "distance_to_the_valence_top_of_the_other_spin_eV": 0.64}, "structure": {"cell": {"a": 5.406, "c": 10.363}, "sites": [["Li", "1a", 0, 0, -0.0037], ["La", "1b", "1/3", "2/3", 0.0121], ["La", "1b", "1/3", "2/3", 0.5241], ["Fe", "1a", 0, 0, 0.7483], ["Fe", "1c", "2/3", "1/3", 0.2563], ["Po", "1a", 0, 0, 0.2725], ["Po", "1c", "2/3", "1/3", 0.7739], ["O", "3d", 0.3221, 0.0452, 0.1496], ["O", "3d", 0.3418, 0.3055, 0.3701], ["O", "3d", 0.3043, 0.2885, 0.8818], ["O", "3d", 0.3285, 0.0265, 0.6562]], "relaxed_in": "r²SCAN+U (U = 2.5 eV on Fe)", "starting_structure": "a guess, made by putting other elements into another crystal's structure, with its cell estimated from like compounds, by learned potentials and a fit to DFT's volumes"}, "ground_state": {"method": "r²SCAN+U", "program": "dft", "energy_above_hull_meV_per_atom": 78, "magnetic_order": "ferromagnetic", "kind_of_order_is_decided_in_this_method": false}, "notes_on_the_results": {"notes": ["Electrons, whose edge lies at Γ: 1.13 mₑ in the ab plane and 78 along c, with a harmonic mean of 1.69. Their density-of-states mass, that of one band with both spins which would hold as many carriers as all their valleys do, is 1.45 mₑ. At the edge's own wavevector, the next band of its spin lies 1.36 eV higher. Among the states within 0.1 eV of the edge, that vertical distance falls to about 1.26 eV. The other spin's edge lies about 0.17 eV higher.", "Holes, whose edge lies at a point near k = (0.38, −0.15, 0.43): 33.4 mₑ in the ab plane and 66 along c, with a harmonic mean of 40.0. Their density-of-states mass, that of one band with both spins which would hold as many carriers as all their valleys do, is 18.4 mₑ. At the edge's own wavevector, the next band of its spin lies 1.58 eV lower. Among the states within 0.1 eV of the edge, that vertical distance falls to about 1.50 eV. The other spin's edge lies about 0.64 eV lower.", "The gap of these bands, 0.39 eV, is well under HSE06's, 1.00, but HSE06 can overstate the gaps of such compounds, so either may be the nearer.", "The real crystal may be a metal, without these band edges.", "The remaining notes are on the crystal's structure and ground state.", "The magnetic order is undecided, since the lowest states are too close to rank with confidence."], "on_the_method": {"known_error": "We have no test on magnets or on bands as narrow as its holes', whose masses depend strongly on the functional and the U, and whose real carriers often hop as small polarons."}}, "run_times": {"this_property": ["r²SCAN+U single point with band energies, 6 runs (19 atoms, 192 k-points, spin-polarised): from 47 s (bands at 1 k-point) to 4.7 min (bands at 320 k-points) on 16 vCPUs (Intel Xeon), summing to 16 min.", "BoltzTraP2, band interpolation and Boltzmann transport (19 atoms, 4 bands, 177 irreducible k-points): 5 s on 4 vCPUs (AMD EPYC).", "Together these used 4.4 vCPU-hours."]}}